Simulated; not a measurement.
{"formula": "In4Se3S", "space_group": "P6_3mc", "property": "infrared spectrum", "method": {"name": "r²SCAN+rVV10, from the harmonic vibrations at Γ and the Born charges, with the response to a field in r²SCAN", "program": "dft", "known_error": "In our tests of r²SCAN on 200 measured infrared and Raman lines of 41 crystals, half of the frequencies were within 1.6% and nine in ten within 7%, soft ones worst, but no intensity was compared with a measurement."}, "notes": ["By symmetry, the optical modes are 8E2, seen in Raman spectra alone; 7A1 + 7E1, seen in both Raman and infrared spectra; and 8B1, seen in neither.", "Only a few kinds of bond are examined in naming a mode's motion, so it may also stretch others.", "The lines are at their harmonic, transverse frequencies. Stability away from Γ wasn't calculated. Intensities are areas, averaged over directions and for a mole of the formula as it's written. A relative one has the largest as 100, and is null where symmetry forbids the line. Brackets give the direction of the field that is absorbed. Only the main shares of the kinetic energy are given."], "caution": "Some of these results are doubtful; see the notes after them.", "values": {"infrared_active_lines": 14, "strongest_line_cm-1": 245, "its_intensity_km_per_mol": 502, "total_intensity_km_per_mol": 1346, "highest_polar_longitudinal_frequency_cm-1": 270, "lines": [{"frequency_cm-1": 12, "symmetry": "E2", "relative_intensity": null, "raman_active": true, "kinetic_energy": "In 60%, Se 40%"}, {"frequency_cm-1": 13, "symmetry": "E2", "relative_intensity": null, "raman_active": true, "kinetic_energy": "In 67%, Se 24%"}, {"frequency_cm-1": 19, "symmetry": "E1 (⊥ c)", "relative_intensity": 0, "raman_active": true, "kinetic_energy": "In 64%, Se 31%"}, {"frequency_cm-1": 23, "symmetry": "B1", "relative_intensity": null, "raman_active": false, "kinetic_energy": "In 61%, Se 38%"}, {"frequency_cm-1": 24, "symmetry": "B1", "relative_intensity": null, "raman_active": false, "kinetic_energy": "In 67%, Se 25%"}, {"frequency_cm-1": 34, "symmetry": "A1 (∥ c)", "relative_intensity": 0, "raman_active": true, "kinetic_energy": "In 66%, Se 30%"}, {"frequency_cm-1": 38, "symmetry": "E1 (⊥ c)", "relative_intensity": 0, "raman_active": true, "kinetic_energy": "In 63%, Se 36%"}, {"frequency_cm-1": 39, "symmetry": "E2", "relative_intensity": null, "raman_active": true, "kinetic_energy": "In 62%, Se 38%"}, {"frequency_cm-1": 43, "symmetry": "E2", "relative_intensity": null, "raman_active": true, "kinetic_energy": "In 73%, Se 16%"}, {"frequency_cm-1": 43, "symmetry": "E1 (⊥ c)", "relative_intensity": 0, "raman_active": true, "kinetic_energy": "In 72%, Se 18%"}, {"frequency_cm-1": 111, "symmetry": "A1 (∥ c)", "relative_intensity": 0, "raman_active": true, "kinetic_energy": "Se 66%, In 32%"}, {"frequency_cm-1": 112, "symmetry": "B1", "relative_intensity": null, "raman_active": false, "kinetic_energy": "Se 68%, In 32%"}, {"frequency_cm-1": 124, "symmetry": "B1", "relative_intensity": null, "raman_active": false, "kinetic_energy": "In 48%, Se 36%, S 16%"}, {"frequency_cm-1": 125, "symmetry": "A1 (∥ c)", "relative_intensity": 0, "raman_active": true, "kinetic_energy": "In 47%, Se 38%"}, {"frequency_cm-1": 175, "symmetry": "E1 (⊥ c)", "relative_intensity": 9, "raman_active": true, "kinetic_energy": "Se 62%, In 38%", "motion": "stretches In–Se"}, {"frequency_cm-1": 175, "symmetry": "E2", "relative_intensity": null, "raman_active": true, "kinetic_energy": "Se 62%, In 38%", "motion": "stretches In–Se"}, {"frequency_cm-1": 177, "symmetry": "E2", "relative_intensity": null, "raman_active": true, "kinetic_energy": "Se 61%, In 39%", "motion": "stretches In–Se"}, {"frequency_cm-1": 177, "symmetry": "E1 (⊥ c)", "relative_intensity": 64, "raman_active": true, "kinetic_energy": "Se 61%, In 39%", "motion": "stretches In–Se"}, {"frequency_cm-1": 179, "symmetry": "E1 (⊥ c)", "relative_intensity": 64, "raman_active": true, "kinetic_energy": "Se 60%, In 40%", "motion": "stretches In–Se"}, {"frequency_cm-1": 179, "symmetry": "E2", "relative_intensity": null, "raman_active": true, "kinetic_energy": "Se 60%, In 40%", "motion": "stretches In–Se"}, {"frequency_cm-1": 199, "symmetry": "A1 (∥ c)", "relative_intensity": 17, "raman_active": true, "kinetic_energy": "Se 58%, In 40%", "motion": "stretches In–Se"}, {"frequency_cm-1": 205, "symmetry": "B1", "relative_intensity": null, "raman_active": false, "kinetic_energy": "Se 60%, In 40%", "motion": "stretches In–Se"}, {"frequency_cm-1": 217, "symmetry": "A1 (∥ c)", "relative_intensity": 3, "raman_active": true, "kinetic_energy": "In 51%, Se 42%", "motion": "stretches In–Se"}, {"frequency_cm-1": 219, "symmetry": "B1", "relative_intensity": null, "raman_active": false, "kinetic_energy": "In 54%, Se 41%", "motion": "stretches In–Se"}, {"frequency_cm-1": 232, "symmetry": "A1 (∥ c)", "relative_intensity": 0, "raman_active": true, "kinetic_energy": "In 68%, Se 32%", "motion": "stretches In–Se"}, {"frequency_cm-1": 232, "symmetry": "B1", "relative_intensity": null, "raman_active": false, "kinetic_energy": "In 68%, Se 32%", "motion": "stretches In–Se"}, {"frequency_cm-1": 245, "symmetry": "E1 (⊥ c)", "relative_intensity": 100, "raman_active": true, "kinetic_energy": "S 80%, In 20%", "motion": "stretches In–S"}, {"frequency_cm-1": 245, "symmetry": "E2", "relative_intensity": null, "raman_active": true, "kinetic_energy": "S 80%, In 20%", "motion": "stretches In–S"}, {"frequency_cm-1": 267, "symmetry": "A1 (∥ c)", "relative_intensity": 10, "raman_active": true, "kinetic_energy": "S 67%, In 32%", "motion": "stretches In–S"}, {"frequency_cm-1": 270, "symmetry": "B1", "relative_intensity": null, "raman_active": false, "kinetic_energy": "S 70%, In 30%", "motion": "stretches In–S"}]}, "structure": {"cell": {"a": 3.981, "c": 33.458}, "sites": [["In", "2a", 0, 0, 0], ["In", "2a", 0, 0, 0.0834], ["In", "2b", "1/3", "2/3", 0.2467], ["In", "2b", "1/3", "2/3", 0.3299], ["Se", "2a", 0, 0, 0.2083], ["Se", "2a", 0, 0, 0.3684], ["Se", "2b", "1/3", "2/3", 0.9615], ["S", "2b", "1/3", "2/3", 0.1164]], "relaxed_in": "r²SCAN+rVV10", "starting_structure": "a calculated one, made by putting other elements into a structure from the Materials Project or the Crystallography Open Database and relaxing it with the learned potential PET-OMat"}, "ground_state": {"method": "r²SCAN+rVV10", "program": "dft", "energy_above_hull_meV_per_atom": 8, "magnetic_order": "none"}, "notes_on_the_results": {"notes": ["The Born charges, as means over directions and each element's atoms, are 2.00 for In, −1.95 for Se and −2.14 for S. A line's dipole needn't follow from the mean Born charges, since their principal values run from 1.08 to 2.48 for In, from −2.38 to −1.11 for Se and from −2.52 to −1.40 for S.", "The lowest vibration at Γ, at 12 cm⁻¹, is too near zero to tell whether the crystal would distort.", "The remaining notes are on the crystal's structure and ground state.", "At its size, the gap in r²SCAN+rVV10 is typically 20 to 40% too narrow, by our tests, and can be under half the real one."]}, "run_times": {"this_property": ["r²SCAN+rVV10 finite-difference Γ-point phonons with their ground state (16 atoms, 64 k-points): 9.3 min on 4 vCPUs (Intel Xeon 6975P-C).", "r²SCAN DFPT permittivity and Born charges with their ground state (16 atoms, 64 k-points, further k-points of its own for the field's response): 2.7 min on 4 vCPUs (AMD EPYC 9R05).", "Together these used 48 vCPU-minutes."]}}